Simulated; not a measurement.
{"formula": "CaReN3", "space_group": "C2/c", "property": "effective masses", "method": {"name": "r²SCAN without spin–orbit coupling or phonons, as the bare bands' conductivity masses, averaged over each edge's carriers at 300 K", "program": "The DFT code and BoltzTraP2 26.3.1", "known_error": "We have no test on bands as narrow as its holes', whose masses depend strongly on the functional, and whose real carriers often hop as small polarons, while in our tests the electrons' masses of 12 semiconductors were 8% off HSE06's."}, "notes": ["A carrier's mass is the harmonic mean over directions.", "The distance to the next band is the least at one k-point, among the states within 0.1 eV of the edge.", "Spin–orbit coupling on its heavy atoms can change the masses markedly.", "Coordinates of k are in the reciprocal axes of the conventional cell.", "The remaining notes are on the crystal's structure and ground state.", "The gap in r²SCAN is typically 20 to 30% too narrow, by our tests."], "structure": {"cell": {"a": 10.902, "b": 9.774, "c": 6.191, "beta": 110.21}, "sites": [["Ca", "4e", 0, 0.0865, 0.25], ["Ca", "4e", 0, 0.6994, 0.25], ["Re", "8f", 0.2095, 0.4109, 0.2347], ["N", "8f", 0.1193, 0.1087, 0.6608], ["N", "8f", 0.1358, 0.2524, 0.1654], ["N", "8f", 0.1494, 0.4958, 0.4544]], "relaxed_in": "r²SCAN", "starting_structure": "a calculated one from the Materials Project"}, "values": {"electron_mass_mₑ": 2.5, "electron_masses_by_direction_mₑ": {"at 11° from c": 1.4, "at 11° from the normal to the bc plane": 3.6, "along b": 4.3}, "electron_density_of_states_mass_mₑ": 4.3, "effective_density_of_conduction_states_at_300_K_per_cm3": 2.2e+20, "conduction_bottom_at": "zone-boundary point k = (1, 0, 0)", "distance_to_the_next_conduction_band_eV": 0.0, "hole_mass_mₑ": 3.3, "hole_masses_by_direction_mₑ": {"at 13° from a": 2.9, "along b": 3.5, "at 13° from the normal to the ab plane": 3.6}, "hole_density_of_states_mass_mₑ": 3.3, "effective_density_of_valence_states_at_300_K_per_cm3": 1.5e+20, "valence_top_at": "Γ", "distance_to_the_next_valence_band_eV": 0.0}, "ground_state": {"method": "r²SCAN", "program": "dft", "energy_above_hull_meV_per_atom": 0, "magnetic_order": "none"}, "run_times": {"this_property": ["r²SCAN single point with band energies, 6 runs (20 atoms, 36 k-points): from 14 s (bands at 320 k-points) to 39 s (bands at 289 k-points) on 16 vCPUs, summing to 2.1 min.", "BoltzTraP2, band interpolation and Boltzmann transport (20 atoms, 10 bands, 602 irreducible k-points): 22 s on 4 vCPUs (Intel Xeon).", "Together these used 36 vCPU-minutes."]}}